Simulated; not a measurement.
{"subject": "InGaZnO₄ with Lu on 25% of the Ga sites (3.1×10²¹ cm⁻³)", "series": ["Dopants on 25% of the Ga sites of InGaZnO₄ (3.1×10²¹ cm⁻³)", "Lu on Ga in InGaZnO₄"], "host": {"name": "InGaZnO₄", "space_group": "R3m", "conventional_vectors_ang": {"a": [-1.655, 2.867, 0.0], "b": [3.311, 0.0, 0.0], "c": [0.0, 0.0, -25.765]}, "about": "Its lattice was relaxed beforehand in our DFT code, with r²SCAN. It's a crystal with its Ga and Zn in separate layers. Real IGZO has those mixed, and in transistors is mostly amorphous.", "conduction_edge_at": "Γ", "valence_edge_at": "0.33 of the way from Γ to Z"}, "cell": {"about": "One neutral dopant in a periodic cell with the undoped lattice, so the dopants form an ordered array, all of them substitutional, with no pairs, clusters or compensating defects. It doesn't show whether so much can be dissolved, or how much of it would be active in a real sample. In particular, one neutral dopant can't form a negative DX centre by taking another's electron.", "formula": "Zn4In4Ga3O16Lu", "nearest_dopants_apart_ang": 6.6, "vectors_ang": [[-3.311, 5.734, 0.0], [6.621, 0.0, 0.0], [0.0, -3.823, -8.588]]}, "structure": {"method": "r²SCAN in VASP 6.6.1 (our patched build), on a k-mesh of 4×4×4, shifted off Γ, with our own optimiser. PBEsol first relaxed 6 starts with no symmetry in a cell of 63 atoms: the dopant on its site, with its neighbours moved out or in, with a bond broken in either of two ways, and shaken. r²SCAN then relaxed the lowest few there, each with the symmetry that it nearly had, and the best once more with no symmetry and a bond stretched. The lowest, and up to three others that might be lower at this concentration, were then relaxed in this cell. A form with less symmetry is taken only if it's lower by about 0.03 eV. In r²SCAN, a dopant whose valence differs from the replaced atom's began with a moment, and unless one is given lost it, or was lower without it. A hybrid's own relaxation, which wasn't run, might trap a carrier that this leaves free.", "site": "Ga site, beside 5 O", "point_group": "3m", "keeps_the_site's_symmetry": true, "dopant's_move_ang": 0.05, "bonds_ang": ["O 2.037", "O 2.037", "O 2.037", "O 2.113", "O 2.135"], "the_replaced_atom's_bonds_ang": ["O 1.911", "O 1.911", "O 1.911", "O 1.954", "O 1.971"], "atoms_near_the_dopant_ang": ["Lu 0.000 0.000 0.000", "O -1.764 1.018 0.025", "O 1.764 1.018 0.025", "O 0.000 -2.036 0.025", "O 0.000 0.000 2.113", "O 0.000 0.000 -2.135", "Zn -1.685 0.973 -2.522", "Zn 1.685 0.973 -2.522", "Zn 0.000 -1.945 -2.522"]}, "lattice_strain": {"method": "r²SCAN in VASP 6.6.1 (our patched build): the doped cell's stress, less the undoped cell's and corrected for the plane waves' cutoff and the forces left on its atoms, over the host's stiffness. This is the strain that would free the cell, to first order, averaged over the dopant's orientations. It includes the free carriers' own effect. The bands below are at the undoped lattice, and the gap's further change is the undoped host's under this strain, in r²SCAN.", "known_error": "Against measured lattices, for 17 dopants in Si, Ge, diamond, GaAs, GaSb and two oxides, the median error in the strain over the dopants' density was 0.25 Å³, or 9%, with every sign right, which passed our check. In those oxides, Nb's in SrTiO₃ was 1% too large, and Sn's in In₂O₃ 37% too small. It has no layered host.", "mean_linear_strain_percent": 1.084, "by_axis_percent": {"across c": 1.15, "along c": 0.952}, "linear_strain_over_the_dopants'_density_ang3": 3.53, "gap's_further_change_eV": -0.122}, "bands": {"method": "Each method is a self-consistent run in VASP 6.6.1 (our patched build) on the structure above, with a Gaussian smearing of 0.08 eV and no spin–orbit coupling. Our own script unfolds its orbitals by projecting them on the host's Bloch states. A doped cell's band edge is where most of the weight of the host's edge state has gone, so the dopant's own states may lie in the gap beyond it. Where the dopant splits degenerate states, an edge or valley is the mean of those that fold onto one k-point of the cell. Changes are from the same cell with no dopant, and an edge's own shift is against the mean potential at the cores of the host's atoms beyond the dopant's neighbours. A share on an atom is that of the weight within all the atoms' spheres. Carriers count as free where over half of their orbital (or 35%, if that gives a whole number of them) lies on the host's few states nearest the edge, or nearly all on its nearest dozen, and the edge itself holds some. Two filled orbitals that share one such state evenly count as one. The plane waves reach 430 eV, with the PAW files Ga_d_GW, In_d_GW, Lu_3, O_GW and Zn_GW. The array folds host states near the conduction edge onto each other, and the dopant's self-consistent potential mixes them. The scattering potential is the root-mean-square matrix element between those that first become nearly level, about 2.69 eV from the edge and 1.12 Å⁻¹ apart, times the cell's volume. Where a second band is nearly level at the same wavevector, the mean includes the element with it too, which may be zero by symmetry. In the Born approximation the rate of scattering between them goes as its square. It isn't a mobility, and says nothing of scattering between other states. It's left out where the dopant mixes them strongly with further levels.", "known_error": "For 11 isovalent dopants in tetrahedral hosts and In₂O₃, HSE06's change of gap, with the lattice free, always had the measured sign, and a median error of 0.02 eV, or 18% (15 to 34% in the meta-GGAs). It missed our check on the differences between one host's dopants. In our tests on F in ZnO and Al in Si, a cutoff of 620 eV with finer grids moved the meta-GGAs' change of gap, Fermi level and mass by at most 1%. For Al in 54 atoms of Si, a finer k-mesh moved HSE06's by 3%, 1% and under 1%. The array's shape matters. For 147 dopants in two shapes of cell, scaled to one concentration, r²SCAN's change of gap differed by a median of 0.012 eV (28% of it), and for one in ten by over 0.04 eV, or more than its own size. ", "HSE06, a screened hybrid": {"k_mesh": "3×3×3, through Γ", "spin": "It was run without spin.", "outcome": "It gives no free carriers.", "undoped_gap_eV": 2.996, "gap_change_eV": 0.166, "conduction_edge": {"shift_eV": 0.173, "weight_kept_percent": 94, "on_the_dopant_percent": 2.8}, "valence_edge": {"shift_eV": 0.007, "weight_kept_percent": 96, "on_the_dopant_percent": 0.7}, "gap_between_the_cell's_filled_and_empty_bands_at_the_k_points_run_eV": 3.16, "conduction_band_at_the_level_that_one_electron_for_each_dopant_would_reach": {"slope_over_the_undoped_band's": 1.03, "at_each_pair_of_k_points": [1.03, 1.03], "with_only_the_seven_nearest_put_down_to_the_array": 1.02, "with_the_array's_own_slowing": 0.97, "weight_kept_percent": 91, "on_the_dopant_percent": 2.1, "mostly_in_its_shell": "s", "on_the_replaced_atom_when_undoped_percent": 4.3}, "scattering_potential_for_electrons_eV_ang3": 67.0}, "r²SCAN, a meta-GGA": {"k_mesh": "6×6×6, shifted off Γ", "spin": "It was run without spin.", "outcome": "It gives no free carriers.", "undoped_gap_eV": 1.748, "gap_change_eV": 0.173, "conduction_edge": {"shift_eV": 0.182, "weight_kept_percent": 93, "on_the_dopant_percent": 2.7}, "valence_edge": {"shift_eV": 0.01, "weight_kept_percent": 96, "on_the_dopant_percent": 0.7}, "gap_between_the_cell's_filled_and_empty_bands_at_the_k_points_run_eV": 1.921, "conduction_band_at_the_level_that_one_electron_for_each_dopant_would_reach": {"slope_over_the_undoped_band's": 1.04, "at_each_pair_of_k_points": [1.04, 1.04], "with_only_the_seven_nearest_put_down_to_the_array": 1.03, "with_the_array's_own_slowing": 0.96, "weight_kept_percent": 91, "on_the_dopant_percent": 1.9, "mostly_in_its_shell": "s", "on_the_replaced_atom_when_undoped_percent": 4.3}, "scattering_potential_for_electrons_eV_ang3": 67.0}, "TASK, a meta-GGA made for band gaps": {"k_mesh": "6×6×6, shifted off Γ", "spin": "It was run without spin.", "outcome": "It gives no free carriers.", "undoped_gap_eV": 2.669, "gap_change_eV": 0.19, "conduction_edge": {"shift_eV": 0.197, "weight_kept_percent": 94, "on_the_dopant_percent": 2.5}, "valence_edge": {"shift_eV": 0.007, "weight_kept_percent": 96, "on_the_dopant_percent": 0.6}, "gap_between_the_cell's_filled_and_empty_bands_at_the_k_points_run_eV": 2.859, "conduction_band_at_the_level_that_one_electron_for_each_dopant_would_reach": {"slope_over_the_undoped_band's": 1.04, "at_each_pair_of_k_points": [1.04, 1.04], "with_only_the_seven_nearest_put_down_to_the_array": 1.03, "with_the_array's_own_slowing": 0.96, "weight_kept_percent": 91, "on_the_dopant_percent": 1.7, "mostly_in_its_shell": "s", "on_the_replaced_atom_when_undoped_percent": 4.8}, "scattering_potential_for_electrons_eV_ang3": 66.0}, "LAK, a meta-GGA made for gaps and bonding": {"k_mesh": "6×6×6, shifted off Γ", "spin": "It was run without spin.", "outcome": "It gives no free carriers.", "undoped_gap_eV": 1.981, "gap_change_eV": 0.171, "conduction_edge": {"shift_eV": 0.18, "weight_kept_percent": 94, "on_the_dopant_percent": 2.9}, "valence_edge": {"shift_eV": 0.009, "weight_kept_percent": 96, "on_the_dopant_percent": 0.7}, "gap_between_the_cell's_filled_and_empty_bands_at_the_k_points_run_eV": 2.152, "conduction_band_at_the_level_that_one_electron_for_each_dopant_would_reach": {"slope_over_the_undoped_band's": 1.03, "at_each_pair_of_k_points": [1.03, 1.03], "with_only_the_seven_nearest_put_down_to_the_array": 1.02, "with_the_array's_own_slowing": 0.96, "weight_kept_percent": 91, "on_the_dopant_percent": 2.2, "mostly_in_its_shell": "s", "on_the_replaced_atom_when_undoped_percent": 4.5}, "scattering_potential_for_electrons_eV_ang3": 66.0}, "agreement": "The methods agree on the number of free carriers. At the undoped lattice the gap widens in HSE06, r²SCAN, TASK and LAK."}, "run_times": ["PBEsol relaxation of a doped cell in VASP, 6 runs (63 atoms): 254 to 552 s each on 8 vCPUs (AMD EPYC).", "r²SCAN relaxation of a doped cell in VASP, 2 runs (63 atoms): 2,075 to 6,619 s each on 32 vCPUs (AMD EPYC).", "r²SCAN relaxation of a doped cell in VASP (28 atoms): 880 s on 8 vCPUs (AMD EPYC).", "r²SCAN stress of the doped cell in VASP (28 atoms): 637 s on 16 vCPUs (Intel Xeon).", "r²SCAN stress of the undoped cell in VASP (28 atoms): 1,023 s on 16 vCPUs (AMD EPYC).", "r²SCAN bands of the doped cell in VASP (28 atoms): 504 s on 16 vCPUs (AMD EPYC).", "r²SCAN bands of the undoped cell in VASP (28 atoms): 681 s on 16 vCPUs (AMD EPYC).", "TASK bands of the doped cell in VASP (28 atoms): 659 s on 16 vCPUs (AMD EPYC).", "TASK bands of the undoped cell in VASP (28 atoms): 800 s on 16 vCPUs (Intel Xeon).", "LAK bands of the doped cell in VASP (28 atoms): 660 s on 16 vCPUs (AMD EPYC).", "LAK bands of the undoped cell in VASP (28 atoms): 643 s on 16 vCPUs (AMD EPYC).", "HSE06 bands of the doped cell in VASP (28 atoms): 2,268 s on 32 vCPUs (AMD EPYC).", "HSE06 bands of the undoped cell in VASP (28 atoms): 2,366 s on 32 vCPUs (AMD EPYC)."]}